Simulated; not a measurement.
{"formula": "FrLaZnSe3", "space_group": "Cmcm", "property": "orbital make-up of the electronic states", "method": {"name": "r²SCAN+rVV10, with Löwdin's projections of the states", "program": "our DFT code", "known_error": "In our tests on 61 crystals, our DFT code and VASP agreed within 0.05 eV on a centre and 1 point on a share nine times in ten, but another choice of orbitals often changes a share by 10 to 60% of itself, and typically moves a centre by 0.1 eV, or by 0.3 for an early metal's d and 0.7 for a metal's p."}, "notes": ["Our DFT code projects the states on free atoms' orbitals, made orthogonal by Löwdin's method, and our own script averages over energy, so counts and shares are approximate.", "A shell's centre is the mean energy of the middle 80% of its filled states, over all its element's atoms, and its marks are the means around their 10% and 90% points. Its count includes its share of the bonds, so a formally empty shell has one too.", "In our tests against measurement (in arXiv:1505.05245 and arXiv:2007.11150), r²SCAN put the d states of Zn and Cd 1.6 to 3.2 eV too high.", "The shares of the highest filled and the lowest empty state are means over any states that are degenerate with them. Those within 0.3 eV can differ, since a flatter band nearby can outweigh that state.", "The d shell of La is wide enough to take in part of the neighbours' states, so its weight in the filled states can be too high.", "The f shell of La is empty in the free atom, so its count is mixed in from other states, and its weight in the filled states depends much on the projection.", "These states are calculated without spin–orbit coupling, which would split Se 4p.", "The remaining notes are on the crystal's structure and ground state.", "Nearly all the compounds of Fr from which the hull is built are copies of like elements' compounds, so a missing competing phase is likelier than usual.", "The gap in r²SCAN+rVV10 is typically 20 to 30% too narrow, by our tests.", "With spin–orbit coupling a gap in r²SCAN+rVV10 is usually too narrow, so it needn't be nearer the real one than the gap without."], "caution": "Some of these results are doubtful; see the notes after them.", "structure": {"cell": {"a": 4.314, "b": 16.018, "c": 11.452}, "sites": [["Fr", "4c", 0, 0.2609, 0.25], ["La", "4a", 0, 0, 0], ["Zn", "4c", 0, 0.5413, 0.25], ["Se", "4c", 0, 0.9485, 0.25], ["Se", "8f", 0, 0.3796, 0.5688]], "relaxed_in": "r²SCAN+rVV10", "starting_structure": "a guess, made by putting other elements into another crystal's structure, with its cell estimated from like compounds, by learned potentials and a fit to DFT's volumes"}, "values": {"filled_shells": {"La 5d": {"electrons_per_atom": 1.8, "centre_eV": null, "lower_mark_eV": null, "upper_mark_eV": -0.9}, "La 4f": {"electrons_per_atom": 0.2, "centre_eV": -0.71, "lower_mark_eV": -3.7, "upper_mark_eV": -0.1}, "Zn 3d": {"electrons_per_atom": 10.0, "centre_eV": -6.13, "lower_mark_eV": -6.2, "upper_mark_eV": -6.0}, "Se 4p": {"electrons_per_atom": 4.9, "centre_eV": -1.35, "lower_mark_eV": -3.5, "upper_mark_eV": -0.3}}, "shares_within_0.3_eV_of_the_valence_band_top_percent": {"Se 4p": 90, "La 4f": 4, "La 5d": 1, "Zn 3d": 1, "the rest": 3}, "shares_within_0.3_eV_of_the_conduction_band_bottom_percent": {"La 5d": 35, "Se 4p": 13, "La 4f": 2, "the rest": 50}, "shares_of_the_highest_filled_state_percent": {"Se 4p": 90, "La 4f": 6, "Zn 3d": 1, "the rest": 2}, "shares_of_the_lowest_empty_state_percent": {"La 5d": 20, "Se 4p": 10, "the rest": 70}}, "ground_state": {"method": "r²SCAN+rVV10", "program": "our DFT code", "energy_above_hull_meV_per_atom": 0, "magnetic_order": "none"}, "notes_on_the_results": {"notes": ["Part of La 5d lies far down, among the s bands, which pull its lower mark down to −11.1 eV, and can pull its centre too, which comes out at −2.72 eV, so neither is given as a value.", "Energies are from the valence-band top, and states are counted down to −12 eV, or −17 for La 5d, Zn 3d and Se 4p. A shell may have gaps between its marks, so its centre is a mean and needn't be a level. Weight in a distant band can pull a mark far out, and the centre too.", "The rest of the states lies in shells that aren't named, such as most elements' outer s, or in no orbital, as between the atoms. At the conduction-band bottom it is so large that the named shells are a poor description. Most metals' empty p shells aren't projected on, so their neighbours' counts and shares take in part of that weight."]}, "run_times": {"this_property": ["Our DFT code, r²SCAN+rVV10 single point with density of states (12 atoms, 108 k-points, 845-point k-mesh for the density of states): 49 s on 16 vCPUs (AMD EPYC)."]}}